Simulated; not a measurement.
{"title": "Selective deposition: binding and first reactions of Si₃H₈ [trisilane] on Ge(100)-(2×1), with one H on each dimer atom", "notation": "A star marks what is bound to the surface. SiH₃ is silyl.", "series": [{"series": "Selective deposition: Si₃H₈ [trisilane] on each surface", "what_changes": "the surface"}, {"series": "Selective deposition: each precursor on Ge(100)-(2×1), with one H on each dimer atom", "what_changes": "the precursor"}], "method": {"slab": "The slab was cut from the bulk crystal, with 7 atomic layers and an H-capped back. The lowest 2 layers and their H are held. For this record DFT relaxed all but the 32 held atoms of the slab's 80 (Ge₅₆H₂₄), in a periodic cell of 11.31 by 11.31 Å at 90° (1.28 nm²) that is 32.5 Å high.", "dft": "Plane-wave PAW DFT, with a cutoff of 510 eV (around which the plane waves fade out), a 2×2 mesh of k-points shifted from Γ by 0.5 and 0.5 of a step, Gaussian smearing of 0.01 eV and a dipole correction. Each gas is one molecule in a box, at the same cutoff. Structures were converged on r²SCAN+rVV10's own forces, to 0.03 eV/Å unless a doubt says otherwise, by our optimiser, in which a learned potential only chooses the next point. Each energy is then a single point with a search for lower electronic states, magnetic ones included. The values in HSE06-D3(BJ), optB88-vdW, rev-vdW-DF2 and ωB97M-V are such single points on r²SCAN+rVV10's structures, and not those methods' own minima or saddles. ωB97M-V was run only where r²SCAN+rVV10 gives the slab a gap of over 1.2 eV in all the states concerned.", "search_for_poses": "Poses of the whole molecule were proposed by the learned potential PET-MAD-S 1.6.0 and another learned potential, from 240 starts and by brief heating. DFT relaxed 6 of the lowest. The bound state is the lowest that stayed whole, of those and of the reactions' own starts, and a lower one may exist.", "search_for_reactions": "The sorts of reaction were chosen by rule, from the molecule's groups and the face's sites. Each was searched with the potential PET-MAD (PET-MAD-S 1.6, learned from r²SCAN without spin), with D3(BJ) added, from many docked starts at a few sites of each kind and from the lowest poses, by climbing from half-made bonds and by driving them. A second search with a learned potential proposed further paths. DFT followed the likeliest paths of the likeliest sorts, going by their tops and by how firmly their products are held. A product is its own path's, where one was joined, and a lower one may lie at another site. A saddle has a negative curvature in DFT, and was followed down on both sides unless its outcome says otherwise. No barrier was searched for between the gas, the bound state and a path's own start. A lower path, or another reaction altogether, may exist.", "warnings": "The optimiser's points go through the program's interface for dynamics, which can warn of a trajectory's energy whenever the search jumps to an unrelated structure. A real change of electronic state at a given structure shows against its single point, and is then listed as a doubt.", "states": "All of these are r²SCAN+rVV10's, unless a key names another method. An atom's number is its place in the cell, and a bonded neighbour is any atom within about 1.3 times the sum of the covalent radii, which at a saddle can be a mere contact. Energies count from the surface before the step, with any arriving gas far away. An imaginary wavenumber is from DFT's curvature along a direction that the optimiser's model gave, so its size is a lower limit. Bader's charges are left out where their basins were doubtful, and on a slab with covalent bonds between like atoms, where their signs can mislead. Löwdin's are on another scale, and are too positive by the electrons that their orbitals miss, as their mean shows. A slab's gap and edges are those of the whole thin slab at its k-points, surface states and underside included, so they aren't the material's own. Those points omit Γ, so they can overstate even the slab's gap, and serve only to compare states. Where a molecule has no bound empty level, its LUMO is a state of its box. The dipole is the whole cell's, and is positive where its positive end is on top. Lists of vibrations hold the other atoms still, and so can give a smaller imaginary one. Positions are those of the molecule and the atoms that hold it, with the vacuum along +z."}, "known_errors": ["This method's transition states missed our check against measurements: r²SCAN+rVV10 put 18 of 19, mostly of small molecules on silicon and metals, lower against the gas than experiments do, and was off by 0.38 eV on average (76% of their mean size, or 3.7 decades in a rate at 250 °C), and rev-vdW-DF2 by 0.30 eV (59%). A second check judged r²SCAN+rVV10's mean errors by pass marks that we fixed beforehand. Its measurements are mostly of small molecules, and its desorptions mostly of weakly bound ones, near 200 K. The 55 free-energy barriers to desorption from metals were 22% off, mostly too high, which passes, but is no better than guessing one value for all (rev-vdW-DF2 was 30% off, mostly too low, and misses). Without Au and Ag r²SCAN+rVV10's error is 32%, which would miss. The 31 on bare oxides and graphite were 18% off, which passes (rev-vdW-DF2 was 29% off, and misses). The 20 prefactors of desorption were 1.5 decades off, mostly too high, which only just passes, but is no better than guessing one value for all. The 16 free-energy barriers to a first reaction on metals were 26% off, mostly too low, which misses (rev-vdW-DF2 was 26% off, mostly too low, and misses). The 14 free-energy barriers to a layer's decomposition on metals were 51% off, mostly too high, which misses, and is no better than guessing one value for all (rev-vdW-DF2 was 50% off, and misses). The worst was four times too high, in a perfect layer that left its fragments no free site, and 3 more layers gave no value. The 10 chances that a precursor reacts at a collision were 4.2 decades off, too high in 8, which misses, and is no better than guessing one value for all (rev-vdW-DF2 was 4.0 decades off, too high in 8, and misses). About half of those references are our estimates from the dose that saturates a face, whereas the calculation is for its best site. The 12 chances that H₂ or CH₄ reacts at a collision with a metal were 1.6 decades off, too high in 12, which passes (rev-vdW-DF2 was 1.0 decades off, too high in 10, and passes). The 43 full layers' densities were 27% off, which misses. On metals the outcome was right for 42 of 43 molecules that react on heating, and 18 of 27 that leave whole, which misses. Another 5 of its slowest cases hadn't ended. No rate was checked for a precursor of Mo, Ru or Hf, on a native oxide, or for any precursor on a layer.", "In r²SCAN+rVV10, 39 bound states moved by 0.02 eV on average (1% of the binding), and by 0.2 eV at most. The tops of 34 fastest reactions moved by 0.11 eV (11% of the barrier): four were lower by 0.1 to 0.5 eV, and three were higher, the worst by 0.8 and 1.2 eV. Once a slower reaction's top fell by 0.5 eV, which made it the fastest. Both searches share their potentials and their rules for sites, so they can miss the same path.", "Outside the rates, energies are electronic ones, extrapolated to no smearing, with no zero-point, thermal or entropy terms and no spin–orbit coupling. They hold for this slab and coverage, and the slab's size wasn't varied for this case.", "The face is one ideal slab, without steps, defects or impurities other than any that its description names, and it carries one such molecule in each cell.", "These are calculated steps on ideal slabs, and no forecast of whether or where a film grows, even where the methods agree. A rule that we built on such steps called 22 of 50 published cases of selective deposition rightly (44%), where always saying “no selectivity” gets 25.", "Our H-terminated Ge(100) is taken to keep all its H, but a dimer's loss of H₂ costs only 1.3 eV on average in r²SCAN+rVV10. So a hot face has some bare dimers, whose reactions are left out, and can outweigh those that are given."], "binding": {"value": {"quantity": "adsorption energy, which is negative where it binds. With its sign turned it's the barrier to desorption, if none lies in the way of adsorption", "eV": {"r²SCAN+rVV10": -0.46, "HSE06-D3(BJ)": -0.69, "optB88-vdW": -0.58, "rev-vdW-DF2": -0.43, "ωB97M-V": -0.62}, "agreement": "The slab's 5 methods with dispersion agree on the sign, and span 0.26 eV, or 57% of r²SCAN+rVV10's value."}, "relaxed_poses_above_the_lowest_in_r²SCAN+rVV10_eV": "0.00, 0.00, 0.02, 0.05, 0.05, 0.07. These are the relaxations' own energies, before any search for a lower magnetic state.", "held_by": "no bond or hydrogen bond, going by distances", "shortest_distances_Å": {"its Si to the face's H": 2.77}, "states": {"the surface alone": {"bonded_neighbours_Å": {"H76": "Ge52 1.54", "H79": "Ge55 1.54"}, "loewdin_charges_e": {"H76": -0.02, "H79": -0.02, "mean of all atoms": 0.03}, "gap_eV": {"r²SCAN+rVV10": 1.39, "HSE06-D3(BJ)": 1.79}, "band_edges_from_the_vacuum_eV": {"r²SCAN+rVV10": {"highest_filled": -4.93, "lowest_empty": -3.54}, "HSE06-D3(BJ)": {"highest_filled": -5.11, "lowest_empty": -3.32}}, "dipole_e_Å": -0.01}, "the free molecule": {"bonded_neighbours_Å": {"Si81": "H82 1.49, H83 1.49, Si84 2.34, Si88 2.34", "Si88": "H89 1.48, H90 1.48, H91 1.48, Si81 2.34"}, "loewdin_charges_e": {"Si81": 0.24, "Si88": 0.4, "mean of all atoms": 0.05}, "homo_lumo_gap_eV": {"r²SCAN+rVV10": 6.35, "HSE06-D3(BJ)": 6.89}}, "the bound molecule": {"bonded_neighbours_Å": {"H76": "Ge52 1.54", "H79": "Ge55 1.54", "Si81": "H82 1.49, H83 1.49, Si84 2.34, Si88 2.35", "Si88": "H89 1.49, H91 1.49, H90 1.49, Si81 2.35"}, "loewdin_charges_e": {"H76": -0.05, "H79": -0.04, "Si81": 0.21, "Si88": 0.38, "mean of all atoms": 0.03}, "gap_eV": {"r²SCAN+rVV10": 1.39, "HSE06-D3(BJ)": 1.79}, "dipole_e_Å": -0.04}}, "vibrations": {"method": "r²SCAN+rVV10, harmonic, with imaginary wavenumbers written as negative", "moving_atoms": "H8Si3", "zero_point_energy_less_the_reactants_eV": 0.03, "wavenumbers_per_cm": [2212, 2210, 2205, 2201, 2198, 2184, 2182, 2165, 943, 941, 936, 931, 916, 872, 862, 701, 695, 572, 556, 473, 458, 442, 386, 357, 223, 155, 117, 93, 71, 63, 50, 35, 31]}, "positions_Å": "Ge52 7.93 3.38 15.23; Ge55 11.87 -0.56 15.25; H76 8.27 3.02 16.69; H79 11.52 -0.21 16.71; Si81 10.76 2.35 17.90; H82 11.99 1.82 18.55; H83 11.11 2.71 16.50; Si84 10.06 4.25 19.09; H85 9.55 3.82 20.42; H86 11.19 5.19 19.31; H87 8.98 4.97 18.38; Si88 9.10 0.68 17.92; H89 9.59 -0.52 18.65; H90 8.74 0.26 16.53; H91 7.87 1.17 18.58"}, "reactions": [{"sort": "exchange of its H with the face's Ge–H", "equation": "Ge–H* + Si₃H₈ → Ge–SiH(SiH₃)₂* + H₂", "reacting_bonds": {"where_the_path's_search_began": "at a GeH bonded to three Ge, with that group's own hydrogen", "bonds_to_form": ["H76–H83", "Si81–Ge52"], "bonds_to_break": ["Ge52–H76", "Si81–H83"]}, "outcome": "One saddle was found on the path.", "doubts": ["Some of these results are doubtful; see the notes after them."], "clusters": "A value “on a cluster” is the slab's in ωB97M-V, plus the named method's less ωB97M-V's on H22Ge5Si3, which is cut from each structure around the reacting atoms, with H on its 11 cut bonds. A gas is its own cluster. Those runs are the DFT code's, all-electron and scalar-relativistic, with the functionals in x2c-TZVPPall with added diffuse functions, and with no counterpoise correction. CCSD(T) is on restricted Hartree–Fock orbitals, with a frozen core and frozen natural orbitals, in x2c-TZVPPall, and MP2 adds the step to x2c-QZVPPall with diffuse functions, without extrapolating. Whatever the cluster leaves out, such as most of a molecule's binding by dispersion, stays the hybrid's. As a test of the cut, the change from r²SCAN+rVV10 to ωB97M-V in the barrier differs by 0.11 eV between cluster and slab, or 7% of that value.", "values": [{"quantity": "barrier, from the bound molecule to the highest saddle", "eV": {"r²SCAN+rVV10": 1.71, "HSE06-D3(BJ)": 1.69, "optB88-vdW": 1.43, "rev-vdW-DF2": 1.4, "ωB97M-V": 2.13}, "agreement": "The slab's 5 methods with dispersion span 0.73 eV, or 43% of r²SCAN+rVV10's value."}, {"quantity": "energy of the highest saddle, from the reactants apart", "eV": {"r²SCAN+rVV10": 1.25, "CCSD(T) on a cluster": 1.54, "HSE06-D3(BJ)": 1.0, "optB88-vdW": 0.86, "rev-vdW-DF2": 0.98, "ωB97M-V": 1.51}, "agreement": "The slab's 5 methods with dispersion agree on the sign, and span 0.65 eV, or 52% of r²SCAN+rVV10's value."}, {"quantity": "reaction energy with all the products on the surface, from the reactants apart", "eV": {"r²SCAN+rVV10": -0.68, "CCSD(T) on a cluster": -0.79, "HSE06-D3(BJ)": -0.94, "optB88-vdW": -0.86, "rev-vdW-DF2": -0.72, "ωB97M-V": -0.72}, "agreement": "The slab's 5 methods with dispersion agree on the sign, and span 0.26 eV, or 38% of r²SCAN+rVV10's value."}, {"quantity": "reaction energy with the by-product in the gas, from the reactants apart", "eV": {"r²SCAN+rVV10": -0.61, "CCSD(T) on a cluster": -0.69, "HSE06-D3(BJ)": -0.84, "optB88-vdW": -0.77, "rev-vdW-DF2": -0.66, "ωB97M-V": -0.62}, "agreement": "The slab's 5 methods with dispersion agree on the sign, and span 0.23 eV, or 38% of r²SCAN+rVV10's value."}, {"quantity": "desorption energy of the by-product, which includes the surface's relaxation afterwards, with no barrier searched for", "eV": {"r²SCAN+rVV10": 0.06, "CCSD(T) on a cluster": 0.1, "HSE06-D3(BJ)": 0.1, "optB88-vdW": 0.09, "rev-vdW-DF2": 0.07, "ωB97M-V": 0.1}, "agreement": "The slab's 5 methods with dispersion agree on the sign, and span 0.04 eV, about a value near zero."}], "notes": ["Where two minima follow each other on the path, the saddle between them wasn't located. They can differ in conformation or in bonding."], "states": [{"state": "the path's start", "is": "a minimum", "energy_eV": -0.46, "lengths_Å": {"H76–H83": 2.85, "Si81–Ge52": 4.12, "Ge52–H76": 1.54, "Si81–H83": 1.49}, "bonded_neighbours_Å": {"Ge52": "H76 1.54, Ge45 2.45, Ge44 2.45, Ge49 2.49", "H76": "Ge52 1.54", "Si81": "H83 1.49, H82 1.49, Si84 2.34, Si88 2.35", "H83": "Si81 1.49"}, "loewdin_charges_e": {"Ge52": 0.1, "H76": -0.04, "Si81": 0.21, "H83": -0.05, "mean of all atoms": 0.03}, "gap_eV": {"r²SCAN+rVV10": 1.39, "HSE06-D3(BJ)": 1.79}, "dipole_e_Å": -0.05}, {"state": "the saddle", "is": "a saddle", "energy_eV": 1.25, "lengths_Å": {"H76–H83": 0.82, "Si81–Ge52": 3.77, "Ge52–H76": 2.2, "Si81–H83": 2.01}, "angles_deg": {"Ge52–H76–H83": 166, "Si81–H83–H76": 105, "H76–Ge52–Si81": 36, "H83–Si81–Ge52": 53}, "imaginary_wavenumber_per_cm": 296, "bonded_neighbours_Å": {"Ge52": "Ge45 2.50, Ge44 2.50, Ge49 2.54", "H76": "H83 0.82", "Si81": "H82 1.48, H79 1.69, Si88 2.34, Si84 2.34", "H83": "H76 0.82"}, "loewdin_charges_e": {"Ge52": -0.17, "H76": 0.07, "Si81": 0.31, "H83": -0.02, "mean of all atoms": 0.03}, "gap_eV": {"r²SCAN+rVV10": 1.26, "HSE06-D3(BJ)": 1.65}, "dipole_e_Å": 0.27, "other_bonds_since_the_reactants": "H79–Si81 formed"}, {"state": "intermediate 1", "is": "a minimum", "energy_eV": 1.05, "lengths_Å": {"H76–H83": 0.75, "Si81–Ge52": 4.03, "Ge52–H76": 3.21, "Si81–H83": 3.16}, "other_bonds_since_the_reactants": "H79–Si81 formed, and Ge55–H79 parted"}, {"state": "the path's end", "is": "a minimum", "energy_eV": -0.68, "lengths_Å": {"H76–H83": 0.74, "Si81–Ge52": 2.39, "Ge52–H76": 5.75, "Si81–H83": 6.0}, "bonded_neighbours_Å": {"Ge52": "Si81 2.39, Ge44 2.45, Ge45 2.45, Ge49 2.51", "H76": "H83 0.74", "Si81": "H82 1.49, Si84 2.33, Si88 2.34, Ge52 2.39", "H83": "H76 0.74"}, "loewdin_charges_e": {"Ge52": -0.02, "H76": 0.03, "Si81": 0.12, "H83": 0.03, "mean of all atoms": 0.03}, "gap_eV": {"r²SCAN+rVV10": 1.38, "HSE06-D3(BJ)": 1.78}, "dipole_e_Å": 0.01}, {"state": "the surface after the step", "is": "a minimum", "lengths_Å": {"Si81–Ge52": 2.39}, "bonded_neighbours_Å": {"Ge52": "Si81 2.39, Ge45 2.45, Ge44 2.45, Ge49 2.51", "Si81": "H82 1.49, Si84 2.33, Si88 2.34, Ge52 2.39"}, "loewdin_charges_e": {"Ge52": -0.02, "Si81": 0.12, "mean of all atoms": 0.03}, "gap_eV": {"r²SCAN+rVV10": 1.38, "HSE06-D3(BJ)": 1.78}, "band_edges_from_the_vacuum_eV": {"r²SCAN+rVV10": {"highest_filled": -4.91, "lowest_empty": -3.53}, "HSE06-D3(BJ)": {"highest_filled": -5.09, "lowest_empty": -3.31}}, "dipole_e_Å": 0.01}, {"state": "the leaving gas", "is": "a molecule of H₂", "lengths_Å": {"H76–H83": 0.74}, "bonded_neighbours_Å": {"H76": "H83 0.74", "H83": "H76 0.74"}, "loewdin_charges_e": {"H76": 0.04, "H83": 0.04, "mean of all atoms": 0.04}, "homo_lumo_gap_eV": {"r²SCAN+rVV10": 10.91, "HSE06-D3(BJ)": 11.49}}], "vibrations_at_its_top": {"method": "r²SCAN+rVV10, harmonic, with imaginary wavenumbers written as negative", "moving_atoms": "H10Si3", "zero_point_energy_less_the_reactants_eV": -0.01, "wavenumbers_per_cm": [2973, 2237, 2233, 2224, 2220, 2218, 2207, 2202, 1448, 1042, 955, 935, 928, 925, 909, 862, 844, 821, 819, 665, 635, 594, 544, 523, 502, 480, 435, 409, 367, 221, 178, 133, 128, 86, 76, 61, 50, 40, -294]}, "positions_Å": {"the saddle": "Ge44 7.04 1.58 14.07; Ge45 9.72 4.26 14.05; Ge49 6.23 5.08 15.31; Ge52 8.02 3.30 15.61; H76 9.25 3.12 17.43; H79 11.51 -0.07 16.66; Si81 10.73 1.29 17.29; H82 10.86 2.12 16.07; H83 9.82 2.93 17.99; Si84 12.33 1.61 18.97; H85 12.71 3.05 19.02; H86 11.72 1.21 20.26; H87 13.54 0.78 18.72; Si88 8.71 0.18 17.67; H89 9.03 -0.96 18.56; H90 8.16 -0.33 16.39; H91 7.75 1.10 18.33", "the surface after the step": "Ge44 6.99 1.49 14.00; Ge45 9.81 4.33 13.96; Ge49 6.21 5.11 15.27; Ge52 7.99 3.34 15.28; Si81 8.94 2.77 17.39; H82 10.42 2.86 17.20; Si84 8.28 4.35 18.98; H85 8.57 5.72 18.48; H86 6.82 4.22 19.21; H87 8.99 4.15 20.28; Si88 8.44 0.57 18.00; H89 9.46 0.05 18.95; H90 8.42 -0.29 16.79; H91 7.10 0.51 18.65"}, "notes_on_the_results": {"doubts": ["By intermediate 1, Ge55–H79 parted too. The energies include that."]}}, {"sort": "exchange of its SiH₃ with the face's Ge–H", "equation": "Ge–H* + Si₃H₈ → Ge–SiH₂(SiH₃)* + SiH₄", "reacting_bonds": {"where_the_path's_search_began": "at a GeH bonded to three Ge, with that group's own hydrogen", "bonds_to_form": ["H76–Si84", "Si81–Ge52"], "bonds_to_break": ["Ge52–H76", "Si81–Si84"]}, "outcome": "One saddle was found on the path.", "doubts": ["Some of these results are doubtful; see the notes after them."], "clusters": "A value “on a cluster” is the slab's in ωB97M-V, plus the named method's less ωB97M-V's on H22Ge5Si3, which is cut from each structure around the reacting atoms, with H on its 11 cut bonds. A gas is its own cluster. Those runs are the DFT code's, all-electron and scalar-relativistic, with the functionals in x2c-TZVPPall with added diffuse functions, and with no counterpoise correction. CCSD(T) is on restricted Hartree–Fock orbitals, with a frozen core and frozen natural orbitals, in x2c-TZVPPall, and MP2 adds the step to x2c-QZVPPall with diffuse functions, without extrapolating. Whatever the cluster leaves out, such as most of a molecule's binding by dispersion, stays the hybrid's. As a test of the cut, the change from r²SCAN+rVV10 to ωB97M-V in the barrier differs by 0.05 eV between cluster and slab, or 3% of that value.", "values": [{"quantity": "barrier, from the bound molecule to the highest saddle", "eV": {"r²SCAN+rVV10": 1.98, "HSE06-D3(BJ)": 2.03, "optB88-vdW": 1.74, "rev-vdW-DF2": 1.7, "ωB97M-V": 2.51}, "agreement": "The slab's 5 methods with dispersion span 0.81 eV, or 41% of r²SCAN+rVV10's value."}, {"quantity": "energy of the highest saddle, from the reactants apart", "eV": {"r²SCAN+rVV10": 1.53, "CCSD(T) on a cluster": 1.87, "HSE06-D3(BJ)": 1.34, "optB88-vdW": 1.16, "rev-vdW-DF2": 1.27, "ωB97M-V": 1.88}, "agreement": "The slab's 5 methods with dispersion agree on the sign, and span 0.72 eV, or 47% of r²SCAN+rVV10's value."}, {"quantity": "reaction energy with all the products on the surface, from the reactants apart", "eV": {"r²SCAN+rVV10": -0.66, "CCSD(T) on a cluster": -0.81, "HSE06-D3(BJ)": -0.89, "optB88-vdW": -0.83, "rev-vdW-DF2": -0.67, "ωB97M-V": -0.81}, "agreement": "The slab's 5 methods with dispersion agree on the sign, and span 0.23 eV, or 35% of r²SCAN+rVV10's value."}, {"quantity": "reaction energy with the by-product in the gas, from the reactants apart", "eV": {"r²SCAN+rVV10": -0.48, "CCSD(T) on a cluster": -0.59, "HSE06-D3(BJ)": -0.62, "optB88-vdW": -0.59, "rev-vdW-DF2": -0.51, "ωB97M-V": -0.56}, "agreement": "The slab's 5 methods with dispersion agree on the sign, and span 0.14 eV, or 29% of r²SCAN+rVV10's value."}, {"quantity": "desorption energy of the by-product, which includes the surface's relaxation afterwards, with no barrier searched for", "eV": {"r²SCAN+rVV10": 0.18, "CCSD(T) on a cluster": 0.22, "HSE06-D3(BJ)": 0.27, "optB88-vdW": 0.24, "rev-vdW-DF2": 0.16, "ωB97M-V": 0.24}, "agreement": "The slab's 5 methods with dispersion agree on the sign, and span 0.11 eV, or 61% of r²SCAN+rVV10's value."}], "notes": ["Where two minima follow each other on the path, the saddle between them wasn't located. They can differ in conformation or in bonding."], "states": [{"state": "the saddle", "is": "a saddle", "energy_eV": 1.53, "lengths_Å": {"H76–Si84": 1.59, "Si81–Ge52": 3.77, "Ge52–H76": 2.18, "Si81–Si84": 2.81}, "angles_deg": {"Ge52–H76–Si84": 135, "Si81–Si84–H76": 47, "H76–Ge52–Si81": 27, "Si84–Si81–Ge52": 62}, "imaginary_wavenumber_per_cm": 536, "bonded_neighbours_Å": {"Ge52": "Ge44 2.49, Ge45 2.49, Ge49 2.54", "H76": "Si84 1.59", "Si81": "H83 1.48, H82 1.48, H79 1.74, Si88 2.34, Si84 2.81", "Si84": "H87 1.48, H86 1.48, H85 1.50, H76 1.59, Si81 2.81"}, "loewdin_charges_e": {"Ge52": -0.16, "H76": -0.02, "Si81": 0.42, "Si84": 0.52, "mean of all atoms": 0.03}, "gap_eV": {"r²SCAN+rVV10": 1.35, "HSE06-D3(BJ)": 1.69}, "dipole_e_Å": 0.38, "other_bonds_since_the_reactants": "H79–Si81 formed"}, {"state": "the path's end", "is": "a minimum", "energy_eV": -0.66, "lengths_Å": {"H76–Si84": 1.48, "Si81–Ge52": 2.38, "Ge52–H76": 5.67, "Si81–Si84": 4.12}, "bonded_neighbours_Å": {"Ge52": "Si81 2.38, Ge44 2.45, Ge45 2.46, Ge49 2.51", "H76": "Si84 1.48", "Si81": "H82 1.49, H83 1.49, Si88 2.35, Ge52 2.38", "Si84": "H85 1.48, H76 1.48, H86 1.48, H87 1.48"}, "loewdin_charges_e": {"Ge52": -0.02, "H76": -0.07, "Si81": 0.27, "Si84": 0.54, "mean of all atoms": 0.03}, "gap_eV": {"r²SCAN+rVV10": 1.39, "HSE06-D3(BJ)": 1.79}, "dipole_e_Å": 0.02}, {"state": "the surface after the step", "is": "a minimum", "lengths_Å": {"Si81–Ge52": 2.38}, "bonded_neighbours_Å": {"Ge52": "Si81 2.38, Ge44 2.45, Ge45 2.46, Ge49 2.50", "Si81": "H82 1.49, H83 1.49, Si88 2.35, Ge52 2.38"}, "loewdin_charges_e": {"Ge52": -0.02, "Si81": 0.27, "mean of all atoms": 0.03}, "gap_eV": {"r²SCAN+rVV10": 1.39, "HSE06-D3(BJ)": 1.79}, "band_edges_from_the_vacuum_eV": {"r²SCAN+rVV10": {"highest_filled": -4.91, "lowest_empty": -3.52}, "HSE06-D3(BJ)": {"highest_filled": -5.1, "lowest_empty": -3.31}}, "dipole_e_Å": 0.01}], "notes_on_the_results": {"doubts": ["By intermediate 1, Ge55–H79 parted too. The energies include that."]}}, {"sort": "scission of its Si–H bond", "equation": "Si₃H₈ → SiH(SiH₃)₂* + H*", "reacting_bonds": {"where_the_path's_search_began": "with the molecule's Si brought to a GeH bonded to three Ge, and its H to a GeH bonded to three Ge, across the bond between those", "bonds_to_form": ["Si81–Ge49", "H82–Ge52"], "bonds_to_break": ["Si81–H82"], "bonds_free_to_break_or_stay": ["Ge49–Ge52"]}, "outcome": "One saddle was found on the path.", "clusters": "A value “on a cluster” is the slab's in HSE06-D3(BJ), plus the named method's less HSE06-D3(BJ)'s on H22Ge9Si3, which is cut from each structure around the reacting atoms, with H on its 12 cut bonds. A gas is its own cluster. Those runs are the DFT code's, all-electron and scalar-relativistic, with the functionals in x2c-TZVPPall with added diffuse functions, and with no counterpoise correction. Whatever the cluster leaves out, such as most of a molecule's binding by dispersion, stays the hybrid's. As a test of the cut, the change from r²SCAN+rVV10 to HSE06-D3(BJ) in the barrier differs by 0.01 eV between cluster and slab, or 1% of that value.", "values": [{"quantity": "barrier, from the bound molecule to the highest saddle", "eV": {"r²SCAN+rVV10": 2.01, "HSE06-D3(BJ)": 2.05, "optB88-vdW": 1.69, "rev-vdW-DF2": 1.72}, "agreement": "The slab's 4 methods with dispersion span 0.36 eV, or 18% of r²SCAN+rVV10's value."}, {"quantity": "energy of the highest saddle, from the reactants apart", "eV": {"r²SCAN+rVV10": 1.55, "HSE06-D3(BJ)": 1.36, "optB88-vdW": 1.12, "rev-vdW-DF2": 1.29, "ωB97M-V on a cluster": 1.52}, "agreement": "The slab's 4 methods with dispersion agree on the sign, and span 0.43 eV, or 28% of r²SCAN+rVV10's value."}, {"quantity": "reaction energy with all the products on the surface, from the reactants apart", "eV": {"r²SCAN+rVV10": -0.46, "HSE06-D3(BJ)": -0.7, "optB88-vdW": -0.55, "rev-vdW-DF2": -0.41, "ωB97M-V on a cluster": -0.6}, "agreement": "The slab's 4 methods with dispersion agree on the sign, and span 0.29 eV, or 63% of r²SCAN+rVV10's value."}], "states": [{"state": "the saddle", "is": "a saddle", "energy_eV": 1.55, "lengths_Å": {"Si81–Ge49": 3.73, "H82–Ge52": 1.94, "Si81–H82": 1.53, "Ge49–Ge52": 3.62}, "angles_deg": {"H82–Si81–Ge49": 58, "Ge52–Ge49–Si81": 54, "Si81–H82–Ge52": 150, "Ge49–Ge52–H82": 62}, "imaginary_wavenumber_per_cm": 117, "bonded_neighbours_Å": {"Ge49": "H73 1.57, Ge42 2.47, Ge41 2.47", "Ge52": "H76 1.55, H82 1.94, Ge44 2.42, Ge45 2.44", "Si81": "H83 1.49, H82 1.53, Si88 2.34, Si84 2.34", "H82": "Si81 1.53, Ge52 1.94"}, "loewdin_charges_e": {"Ge49": -0.21, "Ge52": 0.3, "Si81": 0.31, "H82": -0.09, "mean of all atoms": 0.03}, "gap_eV": {"r²SCAN+rVV10": 0.75, "HSE06-D3(BJ)": 1.14}, "dipole_e_Å": 0.19}, {"state": "the path's end", "is": "a minimum", "energy_eV": -0.46, "lengths_Å": {"Si81–Ge49": 2.38, "H82–Ge52": 1.53, "Si81–H82": 2.84, "Ge49–Ge52": 4.32}, "bonded_neighbours_Å": {"Ge49": "H73 1.55, Si81 2.38, Ge41 2.44, Ge42 2.45", "Ge52": "H82 1.53, H76 1.54, Ge45 2.43, Ge44 2.44", "Si81": "H83 1.49, Si88 2.33, Si84 2.34, Ge49 2.38", "H82": "Ge52 1.53"}, "loewdin_charges_e": {"Ge49": 0.04, "Ge52": 0.17, "Si81": 0.12, "H82": -0.05, "mean of all atoms": 0.03}, "gap_eV": {"r²SCAN+rVV10": 1.49, "HSE06-D3(BJ)": 1.89}, "dipole_e_Å": 0.02}]}, {"sort": "a swap of its SiH₃ for the hydrogen of the face's Ge–H", "equation": "Ge–H* + Si₃H₈ → Ge–SiH₃* + SiH₃(SiH₃)", "reacting_bonds": {"where_the_path's_search_began": "at a GeH bonded to three Ge", "bonds_to_form": ["Ge50–Si84", "Si81–H74"], "bonds_to_break": ["Ge50–H74"], "bonds_free_to_break_or_stay": ["Si81–Si84"]}, "outcome": "One saddle was found on the path.", "values": [{"quantity": "barrier, from the bound molecule to the highest saddle", "eV": {"r²SCAN+rVV10": 2.09, "HSE06-D3(BJ)": 2.12, "optB88-vdW": 2.1, "rev-vdW-DF2": 2.01, "ωB97M-V": 2.5}, "agreement": "The slab's 5 methods with dispersion span 0.49 eV, or 23% of r²SCAN+rVV10's value."}, {"quantity": "energy of the highest saddle, from the reactants apart", "eV": {"r²SCAN+rVV10": 1.64, "HSE06-D3(BJ)": 1.43, "optB88-vdW": 1.52, "rev-vdW-DF2": 1.58, "ωB97M-V": 1.88}, "agreement": "The slab's 5 methods with dispersion agree on the sign, and span 0.45 eV, or 27% of r²SCAN+rVV10's value."}, {"quantity": "reaction energy with all the products on the surface, from the reactants apart", "eV": {"r²SCAN+rVV10": -0.55, "HSE06-D3(BJ)": -0.79, "optB88-vdW": -0.71, "rev-vdW-DF2": -0.55, "ωB97M-V": -0.71}, "agreement": "The slab's 5 methods with dispersion agree on the sign, and span 0.24 eV, or 44% of r²SCAN+rVV10's value."}, {"quantity": "reaction energy with the by-product in the gas, from the reactants apart", "eV": {"r²SCAN+rVV10": -0.36, "HSE06-D3(BJ)": -0.44, "optB88-vdW": -0.43, "rev-vdW-DF2": -0.38, "ωB97M-V": -0.41}, "agreement": "The slab's 5 methods with dispersion agree on the sign, and span 0.08 eV, or 22% of r²SCAN+rVV10's value."}, {"quantity": "desorption energy of the by-product, which includes the surface's relaxation afterwards, with no barrier searched for", "eV": {"r²SCAN+rVV10": 0.2, "HSE06-D3(BJ)": 0.35, "optB88-vdW": 0.28, "rev-vdW-DF2": 0.17, "ωB97M-V": 0.3}, "agreement": "The slab's 5 methods with dispersion agree on the sign, and span 0.18 eV, or 90% of r²SCAN+rVV10's value."}], "states": [{"state": "the saddle", "is": "a saddle", "energy_eV": 1.64, "lengths_Å": {"Ge50–Si84": 2.57, "Si81–H74": 1.78, "Ge50–H74": 1.96, "Si81–Si84": 2.51}, "angles_deg": {"H74–Ge50–Si84": 45, "Si81–Si84–Ge50": 94, "Ge50–H74–Si81": 171, "Si84–Si81–H74": 47}, "imaginary_wavenumber_per_cm": 702, "bonded_neighbours_Å": {"Ge50": "H74 1.96, Ge42 2.46, Ge47 2.48, Ge53 2.51, Si84 2.57", "H74": "Si81 1.78, Si84 1.84, Ge50 1.96", "Si81": "H83 1.49, H82 1.50, H74 1.78, Si88 2.34, Si84 2.51", "Si84": "H85 1.50, H87 1.50, H86 1.51, H74 1.84, Si81 2.51, Ge50 2.57"}, "loewdin_charges_e": {"Ge50": 0.04, "H74": -0.03, "Si81": 0.31, "Si84": 0.41, "mean of all atoms": 0.03}, "gap_eV": {"r²SCAN+rVV10": 1.38, "HSE06-D3(BJ)": 1.78}, "dipole_e_Å": -0.04}, {"state": "the path's end", "is": "a minimum", "energy_eV": -0.55, "lengths_Å": {"Ge50–Si84": 2.39, "Si81–H74": 1.49, "Ge50–H74": 3.46, "Si81–Si84": 3.74}, "bonded_neighbours_Å": {"Ge50": "Si84 2.39, Ge47 2.45, Ge42 2.46, Ge53 2.51", "H74": "Si81 1.49", "Si81": "H83 1.49, H82 1.49, H74 1.49, Si88 2.35", "Si84": "H86 1.48, H85 1.48, H87 1.49, Ge50 2.39"}, "loewdin_charges_e": {"Ge50": -0.04, "H74": -0.09, "Si81": 0.38, "Si84": 0.44, "mean of all atoms": 0.03}, "gap_eV": {"r²SCAN+rVV10": 1.38, "HSE06-D3(BJ)": 1.78}, "dipole_e_Å": -0.04}, {"state": "the surface after the step", "is": "a minimum", "lengths_Å": {"Ge50–Si84": 2.37}, "bonded_neighbours_Å": {"Ge50": "Si84 2.37, Ge47 2.45, Ge42 2.45, Ge53 2.50", "Si84": "H86 1.49, H85 1.49, H87 1.49, Ge50 2.37"}, "loewdin_charges_e": {"Ge50": -0.03, "Si84": 0.44, "mean of all atoms": 0.03}, "gap_eV": {"r²SCAN+rVV10": 1.39, "HSE06-D3(BJ)": 1.79}, "band_edges_from_the_vacuum_eV": {"r²SCAN+rVV10": {"highest_filled": -4.92, "lowest_empty": -3.53}, "HSE06-D3(BJ)": {"highest_filled": -5.11, "lowest_empty": -3.32}}, "dipole_e_Å": 0.0}]}, {"sort": "scission of its Si–SiH₃ bond", "equation": "Si₃H₈ → SiH₂(SiH₃)* + SiH₃*", "outcome": "DFT joined no sound path from the reactants to the product. A proposed top converged to a saddle, which wasn't followed down.", "doubts": ["Some of these results are doubtful; see the notes after them."], "values": [{"quantity": "barrier, from the bound molecule to the highest saddle", "eV": {"r²SCAN+rVV10": 2.48, "HSE06-D3(BJ)": 2.57, "optB88-vdW": 2.36, "rev-vdW-DF2": 2.29}, "agreement": "The slab's 4 methods with dispersion span 0.28 eV, or 11% of r²SCAN+rVV10's value."}, {"quantity": "energy of the highest saddle, from the reactants apart", "eV": {"r²SCAN+rVV10": 2.02, "HSE06-D3(BJ)": 1.87, "optB88-vdW": 1.78, "rev-vdW-DF2": 1.86}, "agreement": "The slab's 4 methods with dispersion agree on the sign, and span 0.24 eV, or 12% of r²SCAN+rVV10's value."}, {"quantity": "reaction energy with all the products on the surface, from the reactants apart", "eV": {"r²SCAN+rVV10": -0.42, "HSE06-D3(BJ)": -0.68, "optB88-vdW": -0.54, "rev-vdW-DF2": -0.37, "ωB97M-V": -0.6}, "agreement": "The slab's 5 methods with dispersion agree on the sign, and span 0.31 eV, or 74% of r²SCAN+rVV10's value."}], "states": [{"state": "the saddle", "lengths_Å": {"Si81–Ge49": 2.76, "Si88–Ge41": 2.98, "Si81–Si88": 2.75, "Ge49–Ge41": 2.97}, "imaginary_wavenumber_per_cm": 150, "bonded_neighbours_Å": {"Ge41": "Ge56 2.46, Ge36 2.46, Ge33 2.50, Ge49 2.97, Si88 2.98", "Ge49": "H73 1.57, Si88 2.49, Si81 2.76, Ge52 2.49, Ge42 2.51, Ge41 2.97", "Si81": "H83 1.49, H82 1.49, Si84 2.35, Si88 2.75, Ge49 2.76", "Si88": "H91 1.49, H89 1.49, H90 1.50, Ge49 2.49, Ge41 2.98, Si81 2.75"}, "loewdin_charges_e": {"Ge41": -0.09, "Ge49": 0.05, "Si81": 0.28, "Si88": 0.45, "mean of all atoms": 0.03}, "gap_eV": {"r²SCAN+rVV10": 0.66, "HSE06-D3(BJ)": 0.95}, "dipole_e_Å": 0.06}, {"state": "the surface after the step", "is": "a minimum", "energy_eV": -0.42, "lengths_Å": {"Si81–Ge49": 2.38, "Si88–Ge52": 2.37, "Si81–Si88": 3.83, "Ge49–Ge52": 4.64}, "bonded_neighbours_Å": {"Ge49": "H73 1.55, Si81 2.38, Ge41 2.44, Ge42 2.45", "Ge52": "H76 1.55, Si88 2.37, Ge45 2.44, Ge44 2.45", "Si81": "H83 1.49, H82 1.49, Si84 2.34, Ge49 2.38", "Si88": "H89 1.48, H90 1.48, H91 1.49, Ge52 2.37"}, "loewdin_charges_e": {"Ge49": 0.03, "Ge52": 0.02, "Si81": 0.28, "Si88": 0.43, "mean of all atoms": 0.03}, "gap_eV": {"r²SCAN+rVV10": 1.48, "HSE06-D3(BJ)": 1.88}, "band_edges_from_the_vacuum_eV": {"r²SCAN+rVV10": {"highest_filled": -4.86, "lowest_empty": -3.37}, "HSE06-D3(BJ)": {"highest_filled": -5.04, "lowest_empty": -3.15}}, "dipole_e_Å": 0.05}], "notes_on_the_results": {"doubts": ["Its saddle is DFT's version of a proposed path's top, and wasn't joined to the reactants and the product, so a higher one may lie on the way."]}}], "rates": {"about": "Rates are by transition-state theory, from each named method's energies on r²SCAN+rVV10's structures, with a value for each temperature. The spread is the range of the methods' logarithms. rev-vdW-DF2 and optB88-vdW are close kin, so their agreement shows little. Gases are ideal, with their translation, rigid rotation, symmetry number and spin. Calculated vibrations are r²SCAN+rVV10's harmonic ones, of the whole molecule and of the surface's light atoms that it engages. A small imaginary one counts as real, and any under 50 cm⁻¹ is raised to that. Estimated vibrations come from a rule of ours, which turns a gas's rigid motions into soft vibrations and is fitted to calculated ones, so their prefactors are only typical ones. On 919 calculated states, most of them outside that fit, it misses the free energy's thermal part by 12% on average (about 13-fold in a rate at 280 °C), and by far more with bulky ligands, so it's shifted to match a like calculated state where there is one. Every site is taken to cover 0.2 nm², to match the calculated one, to ignore its neighbours and to trap each molecule that strikes it while it's empty. Desorption follows from that by detailed balance. “At once” marks a constant over kT/h, about 10¹³ s⁻¹, where this theory fails and no spread is given. A reaction's rate is how fast an unreacted site is converted for good, if that were its only reaction. A product can fall back until its by-product leaves, or until a further step uses it up, which is assumed to take a second. Only the time that a site spends unreacted is counted, so a rate can exceed that step's. The rate includes the wait for a molecule, so it can't exceed the collisions, and methods that all reach that limit may still differ on the barrier. Tunnelling, other conformers and a weakly bound molecule's free gliding are left out, so the spread isn't the whole error. These are single steps on an ideal face, and not rates of growth.", "celsius": [150, 250, 350, 450], "gas_pressure_Pa": 10, "log10_collisions_with_a_site_per_second": [4.4, 4.4, 4.3, 4.3], "the_whole_molecule": {"vibrations": "calculated", "entropy_of_adsorption_J_per_mol_K_at_250_C_and_1_bar": -166, "desorption": {"log10_rate_constant_per_second": {"r²SCAN+rVV10": [12.7, "at once", "at once", "at once"], "rev-vdW-DF2": ["at once", "at once", "at once", "at once"], "optB88-vdW": [11.3, 12.3, 13.1, "at once"], "HSE06-D3(BJ)": [9.8, 11.2, 12.1, 12.7], "ωB97M-V": [10.7, 11.9, 12.7, "at once"]}}, "log10_share_of_sites_taken_if_it_did_not_react": {"r²SCAN+rVV10": [-8.3, -9.1, -9.7, -10.1], "rev-vdW-DF2": [-8.6, -9.4, -9.9, -10.2], "optB88-vdW": [-6.8, -8.0, -8.7, -9.2], "HSE06-D3(BJ)": [-5.4, -6.8, -7.8, -8.4], "ωB97M-V": [-6.3, -7.5, -8.3, -8.9], "spread": [3.2, 2.6, 2.1, 1.8]}}, "reactions": [{"equation": "Ge–H* + Si₃H₈ → Ge–SiH(SiH₃)₂* + H₂", "vibrations": "calculated", "over_its_transition_state_from_the_bound_molecule": {"log10_prefactor_per_second_at_250_C": 12.5, "arrhenius_activation_energy_eV_at_250_C": {"r²SCAN+rVV10": 1.68, "rev-vdW-DF2": 1.38, "optB88-vdW": 1.41, "HSE06-D3(BJ)": 1.67, "ωB97M-V": 2.1}, "log10_rate_constant_per_second": {"r²SCAN+rVV10": [-7.5, -3.7, -1.1, 0.8], "rev-vdW-DF2": [-3.9, -0.8, 1.4, 2.9], "optB88-vdW": [-4.2, -1.0, 1.2, 2.7], "HSE06-D3(BJ)": [-7.4, -3.6, -1.0, 0.9], "ωB97M-V": [-12.5, -7.7, -4.5, -2.1], "spread": [8.6, 6.9, 5.9, 5.0]}}, "log10_reverse_rate_constant_per_second": {"r²SCAN+rVV10": [-13.0, -8.6, -5.7, -3.6], "rev-vdW-DF2": [-10.2, -6.4, -3.9, -2.0], "optB88-vdW": [-10.5, -6.6, -4.0, -2.1], "HSE06-D3(BJ)": [-13.1, -8.8, -5.8, -3.7], "ωB97M-V": [-16.5, -11.5, -8.1, -5.7], "spread": [6.3, 5.1, 4.2, 3.7]}, "desorption_of_its_by_product": {"log10_prefactor_per_second_at_250_C": 12.1, "arrhenius_activation_energy_eV_at_250_C": {"optB88-vdW": 0.0, "HSE06-D3(BJ)": 0.01, "ωB97M-V": 0.01}, "log10_rate_constant_per_second": {"r²SCAN+rVV10": [12.4, 12.4, 12.3, 12.3], "rev-vdW-DF2": [12.4, 12.3, 12.3, 12.2], "optB88-vdW": [12.1, 12.1, 12.1, 12.1], "HSE06-D3(BJ)": [12.0, 12.1, 12.1, 12.0], "ωB97M-V": [12.0, 12.0, 12.0, 12.0], "spread": [0.4, 0.4, 0.3, 0.3]}}, "log10_chance_that_a_colliding_molecule_reacts_before_it_leaves": {"r²SCAN+rVV10": [-20.2, -17.2, -15.1, -13.6], "rev-vdW-DF2": [-16.9, -14.5, -12.9, -11.6], "optB88-vdW": [-15.5, -13.4, -11.9, -10.8], "HSE06-D3(BJ)": [-17.2, -14.8, -13.1, -11.8], "ωB97M-V": [-23.2, -19.6, -17.1, -15.3], "spread": [7.7, 6.2, 5.2, 4.5]}, "log10_rate_per_site_per_second_if_it_were_the_only_reaction": {"r²SCAN+rVV10": [-15.8, -12.8, -10.7, -9.2], "rev-vdW-DF2": [-12.5, -10.1, -8.5, -7.3], "optB88-vdW": [-11.1, -9.0, -7.6, -6.5], "HSE06-D3(BJ)": [-12.8, -10.4, -8.7, -7.5], "ωB97M-V": [-18.8, -15.2, -12.8, -11.0], "spread": [7.7, 6.2, 5.2, 4.5]}}, {"equation": "Ge–H* + Si₃H₈ → Ge–SiH₂(SiH₃)* + SiH₄", "vibrations": "calculated and estimated", "over_its_transition_state_from_the_bound_molecule": {"log10_prefactor_per_second_at_250_C": 13.0, "log10_rate_constant_per_second": {"r²SCAN+rVV10": [-10.4, -5.9, -2.9, -0.7], "rev-vdW-DF2": [-7.0, -3.2, -0.6, 1.3], "optB88-vdW": [-7.4, -3.5, -0.9, 1.1], "HSE06-D3(BJ)": [-11.0, -6.4, -3.3, -1.0], "ωB97M-V": [-16.6, -10.9, -7.1, -4.3], "spread": [9.6, 7.7, 6.5, 5.6]}}, "log10_rate_per_site_per_second_if_it_were_the_only_reaction": {"r²SCAN+rVV10": [-18.6, -15.0, -12.5, -10.7], "rev-vdW-DF2": [-15.5, -12.5, -10.5, -8.9], "optB88-vdW": [-14.2, -11.5, -9.6, -8.2], "HSE06-D3(BJ)": [-16.4, -13.2, -11.0, -9.4], "ωB97M-V": [-22.8, -18.4, -15.4, -13.2], "spread": [8.6, 6.9, 5.8, 5.0]}}, {"equation": "Si₃H₈ → SiH(SiH₃)₂* + H*", "vibrations": "calculated and estimated", "over_its_transition_state_from_the_bound_molecule": {"log10_prefactor_per_second_at_250_C": 13.4, "log10_rate_constant_per_second": {"r²SCAN+rVV10": [-10.1, -5.6, -2.6, -0.4], "rev-vdW-DF2": [-6.7, -2.8, -0.2, 1.7], "optB88-vdW": [-6.4, -2.6, 0.0, 1.8], "HSE06-D3(BJ)": [-10.6, -6.1, -2.9, -0.7], "spread": [4.2, 3.5, 2.9, 2.5]}}, "log10_rate_per_site_per_second_if_it_were_the_only_reaction": {"r²SCAN+rVV10": [-18.4, -14.7, -12.3, -10.5], "rev-vdW-DF2": [-15.2, -12.2, -10.2, -9.7], "optB88-vdW": [-13.2, -10.6, -8.8, -8.7], "HSE06-D3(BJ)": [-16.1, -12.9, -10.7, -9.1], "spread": [5.2, 4.1, 3.5, 1.8]}}, {"equation": "Ge–H* + Si₃H₈ → Ge–SiH₃* + SiH₃(SiH₃)", "vibrations": "calculated and estimated", "over_its_transition_state_from_the_bound_molecule": {"log10_prefactor_per_second_at_250_C": 12.5, "log10_rate_constant_per_second": {"r²SCAN+rVV10": [-12.1, -7.4, -4.2, -1.9], "rev-vdW-DF2": [-11.2, -6.6, -3.6, -1.3], "optB88-vdW": [-12.2, -7.5, -4.2, -1.9], "HSE06-D3(BJ)": [-12.4, -7.6, -4.4, -2.1], "ωB97M-V": [-17.0, -11.3, -7.5, -4.7], "spread": [5.8, 4.7, 3.9, 3.4]}}, "log10_rate_per_site_per_second_if_it_were_the_only_reaction": {"r²SCAN+rVV10": [-20.3, -16.5, -13.9, -11.9], "rev-vdW-DF2": [-19.7, -16.0, -13.4, -11.6], "optB88-vdW": [-19.0, -15.4, -13.0, -11.1], "HSE06-D3(BJ)": [-17.8, -14.5, -12.2, -10.5], "ωB97M-V": [-23.2, -18.8, -15.8, -13.6], "spread": [5.4, 4.3, 3.6, 3.1]}}, {"equation": "Si₃H₈ → SiH₂(SiH₃)* + SiH₃*", "vibrations": "calculated and estimated", "over_its_transition_state_from_the_bound_molecule": {"log10_prefactor_per_second_at_250_C": 12.5, "log10_rate_constant_per_second": {"r²SCAN+rVV10": [-17.3, -11.6, -7.7, -4.9], "rev-vdW-DF2": [-15.0, -9.8, -6.2, -3.6], "optB88-vdW": [-15.9, -10.5, -6.8, -4.1], "HSE06-D3(BJ)": [-18.4, -12.5, -8.5, -5.5], "spread": [3.4, 2.7, 2.3, 1.9]}}, "log10_rate_per_site_per_second_if_it_were_the_only_reaction": {"r²SCAN+rVV10": [-25.6, -20.7, -17.4, -15.0], "rev-vdW-DF2": [-23.6, -19.1, -16.1, -13.8], "optB88-vdW": [-22.7, -18.4, -15.5, -13.3], "HSE06-D3(BJ)": [-23.8, -19.3, -16.2, -13.9], "spread": [2.9, 2.3, 1.9, 1.7]}}]}, "run_times": ["placing of the adsorbate's starts, by geometry alone: 2 s on 4 vCPUs (Intel Xeon).", "relaxations with a learned potential, and not DFT, 2 runs (91 atoms): 1 to 26 s each on one shared H100.", "anneals by molecular dynamics, and relaxations with a learned potential, and not DFT, 6 runs (83 to 91 atoms): 29 to 63 s each on one shared H100.", "search for poses with the learned potential PET-MAD-S 1.6.0 and D3 (91 atoms): 1,229 s on 16 vCPUs (AMD EPYC).", "r²SCAN+rVV10 relaxation, with the learned potential PET-MAD choosing the steps, 20 runs (80 to 91 atoms): 59 to 253 s each on 16 vCPUs (AMD EPYC, Intel Xeon).", "r²SCAN+rVV10 single point, with a search for lower electronic states, 31 runs (80 to 91 atoms): 113 to 484 s each on 16 vCPUs (AMD EPYC, Intel Xeon).", "r²SCAN+rVV10 relaxation of a molecule in the DFT code, with the learned potential PET-MAD choosing the steps, 4 runs (2 to 11 atoms): 22 to 32 s each on 8 vCPUs (AMD EPYC, Intel Xeon).", "r²SCAN+rVV10 single point of a molecule in the DFT code, with a search for lower electronic states, 4 runs (2 to 11 atoms): 19 to 36 s each on 8 vCPUs (AMD EPYC).", "search for the step's paths with the learned potential PET-MAD and D3(BJ), 5 runs (91 atoms): 2,365 to 5,145 s each on 16 vCPUs (AMD EPYC, Intel Xeon).", "first guesses at the step's saddles with the learned potential PET-MAD and D3(BJ), 5 runs (91 atoms): 174 to 363 s each on 16 vCPUs (AMD EPYC, Intel Xeon).", "searches for saddles and their ends with a learned potential, and not DFT, 15 runs (91 atoms): 11 to 309 s each on one shared H100.", "turning groups about their bonds, with no energies, 5 runs: 3 to 4 s each on 4 vCPUs (Intel Xeon).", "checks of the proposed structures with the learned potential PET-MAD and D3(BJ), 5 runs (91 atoms): 93 to 164 s each on 8 vCPUs (AMD EPYC).", "r²SCAN+rVV10 search for saddles and their ends in the DFT code, with the learned potential PET-MAD choosing the steps, 5 runs (91 atoms): 934 to 42,197 s each on 32 vCPUs (AMD EPYC, Intel Xeon).", "rev-vdW-DF2 single point of a molecule in the DFT code, with a search for lower electronic states, 4 runs (2 to 11 atoms): 15 to 45 s each on 8 vCPUs (AMD EPYC, Intel Xeon).", "optB88-vdW single point of a molecule in the DFT code, with a search for lower electronic states, 4 runs (2 to 11 atoms): 10 to 46 s each on 8 vCPUs (AMD EPYC, Intel Xeon).", "HSE06-D3(BJ) single point of a molecule in the DFT code, with a search for lower electronic states, 4 runs (2 to 11 atoms): 16 to 57 s each on 8 vCPUs (AMD EPYC, Intel Xeon).", "rev-vdW-DF2 single point, with a search for lower electronic states, 4 runs (80 to 91 atoms): 101 to 304 s each on 16 vCPUs (AMD EPYC, Intel Xeon).", "optB88-vdW single point, with a search for lower electronic states, 4 runs (80 to 91 atoms): 128 to 378 s each on 16 vCPUs (Intel Xeon).", "HSE06-D3(BJ) single point, with a search for lower electronic states, 4 runs (80 to 91 atoms): 504 to 942 s each on 16 vCPUs (AMD EPYC, Intel Xeon).", "rev-vdW-DF2 single points on 3 structures in the DFT code, with a search for lower electronic states (91 atoms): 393 s on 16 vCPUs (AMD EPYC).", "optB88-vdW single points on 3 structures in the DFT code, with a search for lower electronic states (91 atoms): 645 s on 16 vCPUs (Intel Xeon).", "HSE06-D3(BJ) single points on 3 structures in the DFT code, with a search for lower electronic states (91 atoms): 2,128 s on 16 vCPUs (AMD EPYC).", "ωB97M-V single point of a molecule in the DFT code, with a search for lower electronic states, 4 runs (2 to 11 atoms): 31 to 262 s each on 8 vCPUs (AMD EPYC, Intel Xeon).", "ωB97M-V single point, with a search for lower electronic states, 3 runs (80 to 91 atoms): 2,551 to 4,054 s each on 16 vCPUs (AMD EPYC, Intel Xeon).", "rev-vdW-DF2 single points on 4 structures in the DFT code, with a search for lower electronic states, 3 runs (91 atoms): 372 to 658 s each on 16 vCPUs (AMD EPYC, Intel Xeon).", "optB88-vdW single points on 4 structures in the DFT code, with a search for lower electronic states, 3 runs (91 atoms): 375 to 488 s each on 16 vCPUs (AMD EPYC).", "HSE06-D3(BJ) single points on 4 structures in the DFT code, with a search for lower electronic states, 3 runs (91 atoms): 2,492 to 7,264 s each on 16 vCPUs (AMD EPYC, Intel Xeon).", "ωB97M-V single points on 4 structures in the DFT code, with a search for lower electronic states, 3 runs (91 atoms): 10,971 to 17,620 s each on 16 vCPUs (AMD EPYC, Intel Xeon).", "search for the lowest product with the learned potential PET-MAD and D3(BJ) (91 atoms): 539 s on 16 vCPUs (AMD EPYC).", "r²SCAN+rVV10 search near a path's top in the DFT code, with the learned potential PET-MAD choosing the steps, 2 runs (91 atoms): 299 to 390 s each on 16 vCPUs (AMD EPYC).", "r²SCAN+rVV10 force constants by finite differences in the DFT code, 10 runs (80 to 91 atoms): 291 to 2,534 s each on 16 vCPUs (AMD EPYC, Intel Xeon).", "r²SCAN+rVV10 force constants by finite differences in the DFT code, 2 runs (2 to 11 atoms): 28 to 387 s each on 8 vCPUs (AMD EPYC).", "single points of a molecule or a capped cluster in HSE06-D3(BJ), ωB97M-V, r²SCAN+rVV10, in a triple-zeta basis, in the DFT code, 13 runs (2 to 30 atoms): 3 to 67 s each on 8 vCPUs (AMD EPYC, Intel Xeon).", "CCSD(T) of a molecule or a capped cluster in a triple-zeta basis, with MP2 in a quadruple-zeta one, in the DFT code (19 atoms): 119 s on 16 vCPUs (AMD EPYC).", "CCSD(T) of a molecule or a capped cluster in a triple-zeta basis, with MP2 in a quadruple-zeta one, in the DFT code, 3 runs (2 to 11 atoms): 3 to 13 s each on 8 vCPUs (AMD EPYC).", "CCSD(T) of a molecule or a capped cluster in a triple-zeta basis, with MP2 in a quadruple-zeta one, in the DFT code, 8 runs (25 to 30 atoms): 191 to 323 s each on 32 vCPUs (AMD EPYC, Intel Xeon).", "single points of a molecule or a capped cluster in HSE06-D3(BJ), ωB97M-V, r²SCAN+rVV10, in a triple-zeta basis, in the DFT code, 3 runs (34 atoms): 34 to 75 s each on 16 vCPUs (AMD EPYC, Intel Xeon)."]}